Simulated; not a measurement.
{"formula": "LaOF", "space_group": "R-3m", "property": "band gap under pressure", "method": {"name": "r²SCAN, from cells of slightly less and more volume with the shape and atoms relaxed, at 0 K", "program": "dft", "known_error": "In our tests of r²SCAN on nine mostly stiff crystals without moments, the gap's dE/d ln V was on average 1.0 eV from the measured one and its dE/dP 7 meV per GPa, though a soft crystal's error per GPa can be many times that."}, "notes": ["The remaining notes are on the crystal's structure and ground state.", "The gap in r²SCAN is typically 20 to 30% too narrow, by our tests."], "structure": {"cell": {"a": 4.049, "c": 20.224}, "sites": [["La", "6c", 0, 0, 0.2419], ["O", "6c", 0, 0, 0.1228], ["F", "6c", 0, 0, 0.3706]], "relaxed_in": "r²SCAN", "starting_structure": "a calculated one from the Materials Project"}, "values": {"gap_slope_with_pressure_meV_per_GPa": 9.7, "gap_slope_with_log_volume_eV": -1.16, "least_direct_gap_slope_with_log_volume_eV": -1.16, "hydrostatic_bulk_modulus_GPa": 119}, "ground_state": {"method": "r²SCAN", "program": "dft", "energy_above_hull_meV_per_atom": 0, "band_gap_eV": 4.67, "magnetic_order": "none"}, "notes_on_the_results": {"notes": ["With 2% less and more volume (steps of 0.02 in ln V), and the shape and atoms relaxed, the pressure changes by +2.50 and −2.26 GPa, which is a bulk modulus of 119 GPa. Each 1% of volume changes a by 0.32% and c by 0.36%.", "The r²SCAN gap changes by +23 meV when squeezed and by −24 meV when stretched, so dE/d ln V is −1.16 eV and dE/dP is 9.7 meV per GPa.", "The gap stays direct, so the least direct gap has nearly the same slope."]}, "run_times": {"this_property": ["r²SCAN relaxation in a fixed cell, 5 runs (6 atoms, 500 k-points): from 8 s (1 step) to 12 s (4 steps) on 4 vCPUs (AMD EPYC), summing to 52 s.", "r²SCAN single point with band energies, 3 runs (6 atoms, 108 k-points, bands at 42 k-points): 5 to 6 s each on 4 vCPUs (AMD EPYC), summing to 17 s.", "Together these used 4.6 vCPU-minutes."]}}